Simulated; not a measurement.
{"formula": "Ag4Au7Zn", "space_group": "P-1", "property": "Bader charges", "method": {"name": "r²SCAN, with Bader's analysis of the density", "program": "our DFT code", "known_error": "In our tests on over 100 crystals, our DFT code's and VASP's mean charges of an element differed by 0.01 e in the median, and by about 0.3 e at most, in perchlorates, where our DFT code's match a calculation with all the electrons."}, "notes": ["Sites are numbered by element in the order of the structure's list, and are given only where an element's atoms differ by 0.05 e or more.", "A Bader charge is not an oxidation state: in a salt it's usually smaller, and in an alloy it also counts how the atoms share the space.", "Our own script averages the atoms' charges, and gives any maximum of the density on a bond between two like atoms of a non-metal or metalloid to those atoms.", "Electrons between the atoms, as in an electride, count as an atom's unless the density has a maximum there.", "The values leave out spin–orbit coupling."], "values": {"mean_charges_e": {"Ag": 0.22, "Au": -0.22, "Zn": 0.63}, "charges_of_unlike_sites_e": {"Au1": -0.29, "Au2": -0.2, "Au3": -0.23, "Au4": -0.18}, "mean_basin_volumes_Å3": {"Ag": 16.3, "Au": 19.5, "Zn": 12.2}}, "structure": {"cell": {"a": 5.159, "b": 5.705, "c": 7.544, "alpha": 75.22, "beta": 86.27, "gamma": 87.44}, "sites": [["Ag", "2i", 0.1741, 0.5779, 0.3162], ["Ag", "2i", 0.1755, 0.0757, 0.3345], ["Au", "1a", 0, 0, 0], ["Au", "2i", 0.2588, 0.4194, 0.9914], ["Au", "2i", 0.3199, 0.1833, 0.6716], ["Au", "2i", 0.3323, 0.6962, 0.6391], ["Zn", "1d", 0.5, 0, 0]], "relaxed_in": "r²SCAN", "starting_structure": "a calculated one from the Alexandria database"}, "ground_state": {"method": "r²SCAN", "program": "our DFT code", "energy_above_hull_meV_per_atom": 66, "magnetic_order": "none"}, "run_times": {"this_property": ["Our DFT code, r²SCAN single point with Bader charges (12 atoms, 450 k-points): 70 s on 16 vCPUs (Intel Xeon)."]}}